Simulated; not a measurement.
{"formula": "KFe3Cl8", "space_group": "C2/m", "property": "orbital make-up of the electronic states", "method": {"name": "r²SCAN+U+rVV10 (U = 2.5 eV on Fe), with Löwdin's projections of the states", "program": "our DFT code", "known_error": "In our tests on eleven compounds of Cr to Ni, VASP's U, which acts on other orbitals than our DFT code's, gave the d states 1 to 9 points more of the valence edge, in one made the lowest empty state another band's, and moved the d states' centre up by up to 0.4 eV and the anion's p down by up to 0.6 in the five where those were compared, while another choice of orbitals often changes a share by 10 to 60% of itself."}, "notes": ["Our DFT code projects the states on free atoms' orbitals, made orthogonal by Löwdin's method, and our own script averages over energy, so counts and shares are approximate.", "A shell's centre is the mean energy of the middle 80% of its filled states, over all its element's atoms, and its marks are the means around their 10% and 90% points. Its count includes its share of the bonds, so a formally empty shell has one too.", "Energies are from the Fermi level, and states are counted down to −12 eV, or −17 for K 3p and Cl 3p. A shell may have gaps between its marks, so its centre is a mean and needn't be a level. Weight in a distant band can pull a mark far out, and the centre too.", "The U lowers the filled states of the shell that it acts on and raises the empty ones, so these figures depend on its size.", "Densities of states are of both spins, and are converged to about 5%, except beside narrow peaks and in dips. Those at the Fermi level are averaged over about 0.1 eV, so beside a steep edge they take in its tail.", "The empty d shell of K isn't projected on, though those of Ca, Sr and Ba are. So the other atoms' figures take in part of that weight, and can read up to about a fifth higher than they would beside one of those three.", "The rest of the states lies in shells that aren't named, such as most elements' outer s, or in no orbital, as between the atoms. Most metals' empty p shells aren't projected on, so their neighbours' counts and shares take in part of that weight.", "The remaining notes are on the crystal's structure and ground state.", "r²SCAN+U+rVV10 can choose the wrong magnetic order, or give one to a crystal that really has none."], "caution": "The crystal's structure or ground state is in some doubt; see the notes after the results.", "values": {"filled_shells": {"K 3p": {"electrons_per_atom": 6.0, "centre_eV": -12.83, "lower_mark_eV": -12.9, "upper_mark_eV": -12.8}, "Fe 3d": {"electrons_per_atom": 6.1, "centre_eV": -5.04, "lower_mark_eV": -6.7, "upper_mark_eV": -1.3}, "Cl 3p": {"electrons_per_atom": 5.6, "centre_eV": -3.08, "lower_mark_eV": -5.2, "upper_mark_eV": -1.8}}, "states_at_the_fermi_level_per_eV_per_atom": 0.67, "mean_states_per_eV_per_atom_in_ranges_from_the_fermi_level": {"−1.5 to 0 eV": 0.13, "−0.3 to 0 eV": 0.29, "0 to 0.3 eV": 0.26, "0 to 1.5 eV": 0.053}, "shares_at_the_fermi_level_percent": {"Fe 3d": 80, "Cl 3p": 19, "the rest": 1}, "states_at_the_fermi_level_per_eV_per_atom_of_its_element": {"Fe 3d": 2.13, "Cl 3p": 0.18}}, "structure": {"cell": {"a": 9.848, "b": 7.113, "c": 8.886, "beta": 97.12}, "sites": [["K", "2a", 0, 0, 0], ["Fe", "2c", 0, 0, 0.5], ["Fe", "4i", 0.386, 0, 0.7171], ["Cl", "4i", 0.2447, 0, 0.4947], ["Cl", "4i", 0.3127, 0, 0.9428], ["Cl", "8j", 0.0237, 0.2425, 0.7064]], "relaxed_in": "r²SCAN+U+rVV10 (U = 2.5 eV on Fe)", "starting_structure": "a calculated one from the Alexandria database"}, "ground_state": {"method": "r²SCAN+U+rVV10", "program": "our DFT code", "energy_above_hull_meV_per_atom": 81, "magnetic_order": "ferrimagnetic", "kind_of_order_is_decided_in_this_method": false}, "notes_on_the_results": {"notes": ["Within 1.5 eV of the Fermi level the density of states, per eV and atom and averaged over about 0.1 eV, is highest (0.67) at the Fermi level. It stays above half of that from −0.13 to +0.13 eV. Unaveraged, it is under 0.002, as in a gap or a very light band, from about +0.12 to +1.62 eV.", "The remaining notes are on the crystal's structure and ground state.", "The magnetic order is undecided, since the lowest states are too close to rank with confidence.", "The electrons with a U may settle in several states, and this is the lowest that a search found in this cell.", "The ground state's Fermi level lies about 0.1 eV above a gap of about 0.5 eV, with 1 electron between them for every 12 atoms, and about 0.1 eV below a gap of about 1.5 eV, with 1 hole between them for every 12 atoms.", "The crystal comes out as a metal with its U, which suits insulators: a U favours moments, and an order of charges or orbitals that would open a gap can be missed."]}, "run_times": {"this_property": ["Our DFT code, r²SCAN+U+rVV10 single point with density of states (12 atoms, 144 k-points, 1,152-point k-mesh for the density of states, spin-polarised): 2.1 min on 16 vCPUs (Intel Xeon)."]}}